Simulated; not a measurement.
{"formula": "C4H3N3", "space_group": "Pc", "property": "relaxed structure and formation energy", "method": {"name": "r²SCAN+rVV10", "program": "dft", "known_error": "On molecular and organic crystals with hydrogen in our tests, none with a Hubbard U, it put 14 formation energies 0.1 eV per atom below their measured enthalpies, and made volumes 5% too small, on average. Its competing phases and elements may have used any of our builds. Put on one zero, their energies agreed within 0.13 meV per atom in nine of ten, but about one magnetic run in fifty ended in another state."}, "notes": ["The hull is built from a list of measured and predicted phases of these elements, in the same method. Most of those were relaxed by a learned potential and then loosely by DFT, which in a few left the potential's cell as it was.", "The formation energy leaves out zero-point energy, which matters with so much hydrogen, and in our tests those of compounds rich in N–H bonds lay 0.06 to 0.19 eV per atom below their measured enthalpies.", "The cohesive energy is relative to free atoms, and not to free molecules.", "An organic compound can lie far above the hull and still keep, since its bonds change only over high barriers.", "A label such as C1 counts that element's sites, in the structure's order.", "The formation energy is relative to graphite, H₂ molecules and N₂ molecules.", "Our list of phases has no other structure of this formula, so none was compared.", "In a crystal of molecules, the gap in r²SCAN+rVV10 was typically 35 to 45% narrower than by G₀W₀ in our tests."], "structure": {"cell": {"a": 5.607, "b": 3.606, "c": 10.168, "beta": 97.26}, "sites": [["C", "2a", 0, 0.0751, 0], ["C", "2a", 0.3305, 0.1528, 0.4378], ["C", "2a", 0.3392, 0.1623, 0.5739], ["C", "2a", 0.5269, 0.3008, 0.6656], ["H", "2a", 0.056, 0.0358, 0.794], ["H", "2a", 0.4568, 0.2422, 0.3726], ["H", "2a", 0.8247, 0.2023, 0.9911], ["N", "2a", 0.1142, 0.0023, 0.3933], ["N", "2a", 0.1302, 0.018, 0.6119], ["N", "2a", 0.6808, 0.4162, 0.7414]], "relaxed_in": "r²SCAN+rVV10", "before_relaxation": {"source": "a measured one from the Crystallography Open Database", "space_group": "Pc", "cell": {"a": 5.723, "b": 3.696, "c": 10.244, "beta": 97.69}, "sites": [["C", "2a", 0, 0.0715, 0], ["C", "2a", 0.3224, 0.1552, 0.4383], ["C", "2a", 0.3322, 0.1638, 0.5733], ["C", "2a", 0.5188, 0.2985, 0.6659], ["H", "2a", 0.048, 0.033, 0.8173], ["H", "2a", 0.422, 0.222, 0.3863], ["H", "2a", 0.846, 0.185, 0.9983], ["N", "2a", 0.1096, 0.0054, 0.3939], ["N", "2a", 0.1283, 0.021, 0.6117], ["N", "2a", 0.6699, 0.4084, 0.7416]]}}, "values": {"formation_energy_eV_per_atom": 0.074, "energy_above_hull_meV_per_atom": 247, "cohesive_energy_eV_per_atom": 5.15, "band_gap_eV": 4.54, "gap_is_direct": false, "least_direct_gap_eV": 4.66, "density_g_per_cm3": 1.52, "volume_Å3_per_atom": 10.2, "magnetic_order": "none", "dimensions_of_bonding": 0, "is_polar": true, "nearest_neighbours_Å": {"H–N": 1.03, "C–H": 1.08, "C–N": 1.16, "C–C": 1.38}, "neighbours": {"C1": "1 H at 1.08 Å and 2 N at 1.32 and 1.36 Å (N–C–N 112°)", "C2": "1 H at 1.08 Å, 1 N at 1.35 Å and 1 C at 1.38 Å (N–C–C 105°)", "C3": "2 C at 1.38 and 1.41 Å and 1 N at 1.38 Å", "C4": "1 N at 1.16 Å and 1 C at 1.41 Å (N–C–C 180°)", "H1": "1 N at 1.03 Å, facing 1 N at 1.95 Å (N–H···N 148°)", "H2 and H3": "1 C at 1.08 Å", "N1": "1 H at 1.03 Å and 2 C at 1.35 and 1.36 Å (C–N–C 108°)", "N2": "2 C at 1.32 and 1.38 Å (105° apart)", "N3": "1 C at 1.16 Å"}, "lowest_mixture_of_other_formulas": [{"formula": "C3H6N6", "space_group": "P2_1/c", "share_of_atoms": 0.75, "formation_energy_eV_per_atom": -0.23}, {"formula": "C", "share_of_atoms": 0.25}], "energy_above_that_mixture_meV_per_atom": 247}, "measured": ["The calculation began from the structure of COD 2205937 (doi:10.1107/S1600536805014509).", "Measured: volume 10.74 Å³/atom (158 K, diffraction)."], "notes_on_the_results": {"notes": ["DFT reaches this structure both by itself and after a learned potential has taken the relaxation's first steps. No distortion of lower symmetry was looked for, except any that an order of spins or orbitals brings, so the crystal may be unstable against one.", "Its volume ends 5% smaller than in the measured structure from which it began. The calculation leaves out thermal and zero-point expansion.", "The strongest bonds, judged by their lengths, form separate C₄H₃N₃ groups, and the shortest contact between those is H–N at 1.95 Å. Between atoms other than H it is N–N at 2.87 Å.", "No moments survive from a start with parallel spins.", "The band gap is indirect, from a point near k = (0.5, 0.22, 0) to Γ. The least direct gap lies at a point near k = (0.25, 0.02, −0.25). Here k is in the reciprocal axes of the conventional cell."]}, "run_times": {"relaxation_and_ground_state": ["The learned potential PET-MAD, first guess at the structure, which DFT may not use (20 atoms): 23 s on 4 vCPUs (AMD EPYC).", "r²SCAN+rVV10 single point, 2 runs (20 atoms, 48 k-points, spin-polarised): 7 s each on 16 vCPUs (AMD EPYC).", "r²SCAN+rVV10 relaxation, 5 runs (20 atoms): from 7 s (48 k-points, 2 steps) to 15 s (48 k-points, 13 steps) on 16 vCPUs, summing to 54 s.", "r²SCAN+rVV10 single point with band energies, 2 runs (20 atoms, 48 k-points): 7 s (bands at 51 k-points) and 9 s (bands at 83 k-points) on 16 vCPUs (AMD EPYC).", "Together these used 24 vCPU-minutes."]}}